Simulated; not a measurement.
{"formula": "Sr2Rh3CuSb4", "space_group": "P-4m2", "property": "Bader charges", "method": {"name": "r²SCAN, with Bader's analysis of the density", "program": "our DFT code", "known_error": "In our tests on over 100 crystals, our DFT code's and VASP's mean charges of an element differed by 0.01 e in the median, and by about 0.3 e at most, in perchlorates, where our DFT code's match a calculation with all the electrons."}, "notes": ["Sites are numbered by element in the order of the structure's list, and are given only where an element's atoms differ by 0.05 e or more.", "A Bader charge is not an oxidation state: in a salt it's usually smaller, and in an alloy it also counts how the atoms share the space.", "Our own script averages the atoms' charges, and gives any maximum of the density on a bond between two like atoms of a non-metal or metalloid to those atoms.", "Electrons between the atoms, as in an electride, count as an atom's unless the density has a maximum there.", "The values leave out spin–orbit coupling."], "values": {"mean_charges_e": {"Sr": 1.42, "Rh": -0.82, "Cu": -0.07, "Sb": -0.07}, "charges_of_unlike_sites_e": {"Rh1": -0.71, "Rh2": -0.88, "Sb1": 0.12, "Sb2": 0.11, "Sb3": -0.27}, "mean_basin_volumes_Å3": {"Sr": 18.9, "Rh": 22.4, "Cu": 16.4, "Sb": 25.2}}, "structure": {"cell": {"a": 4.619, "c": 10.424}, "sites": [["Sr", "2g", 0, 0.5, 0.2453], ["Rh", "1a", 0, 0, 0], ["Rh", "2g", 0, 0.5, 0.6199], ["Cu", "1b", 0.5, 0.5, 0], ["Sb", "1c", 0.5, 0.5, 0.5], ["Sb", "1d", 0, 0, 0.5], ["Sb", "2g", 0, 0.5, 0.8732]], "relaxed_in": "r²SCAN", "starting_structure": "a calculated one from the Alexandria database"}, "ground_state": {"method": "r²SCAN", "program": "our DFT code", "energy_above_hull_meV_per_atom": 47, "magnetic_order": "none"}, "run_times": {"this_property": ["Our DFT code, r²SCAN single point with Bader charges (10 atoms, 384 k-points): 44 s on 4 vCPUs (AMD EPYC)."]}}